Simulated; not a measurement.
{"formula": "Rh2O3", "space_group": "Pbcn", "property": "point defect", "of": {"defect": "Cl on O's site", "site": ["O", "8d", 0.1512, 0.1062, 0.3872]}, "method": {"name": "HSE06 supercell at one k-point, with the atoms held where r²SCAN left them after a search in PBEsol, and corrected for its size", "program": "VASP 6.6.1, with our DFT code for the band gap and the permittivities, and pydefect 0.10.1 for the correction"}, "notes": ["Charges from +1 to −1 were calculated, in a supercell of 80 atoms whose images lie 10.4 Å apart. There, at one mean-value k-point, away from Γ, VASP relaxed eleven defect structures with PBEsol, and then, with r²SCAN, the best at each charge that the defect held. A relaxation stops, often at its first step in the second functional, once it is predicted to gain under 4 meV more in the first or 8 meV in the second, and that gain is counted. One that runs out of steps may have up to 50 meV left. The size correction (after Kumagai and Oba) uses a static permittivity of 15.7 to 18.1 by axis. Of two sites it is on the one that is lowest at a charge of +1, by 0.37 eV in PBEsol. Its other charges were started only there, and on another site its levels may differ.", "Only the nearest neighbours are listed, so longer bonds may be left out.", "In such a compound of Rh, HSE06's gap may be too wide as well as too narrow, and the levels' depths err with it.", "The remaining notes are on the crystal's structure and ground state.", "The measured crystal that matches it was made under high pressure, and may be only metastable at normal pressure."], "caution": "Some of these results are doubtful; see the notes after them.", "structure": {"cell": {"a": 7.265, "b": 5.183, "c": 5.389}, "sites": [["Rh", "8d", 0.1063, 0.2497, 0.0308], ["O", "4c", 0, 0.5511, 0.25], ["O", "8d", 0.1512, 0.1062, 0.3872]], "relaxed_in": "r²SCAN", "starting_structure": "a measured one from the Crystallography Open Database"}, "values": {"host_band_gap_eV": 2.54, "stable_charges": [1, 0], "transition_levels": [{"charges": "+1/0", "above_valence_band_eV": 2.16, "below_conduction_band_eV": 0.38}]}, "ground_state": {"method": "r²SCAN", "program": "our DFT code", "energy_above_hull_meV_per_atom": 0, "magnetic_order": "none"}, "notes_on_the_results": {"notes": ["VASP then ran HSE06 on two of the defect's structures and on the perfect cell, with the atoms held. Those are the states that were stable in r²SCAN or might become so, and the hybrid hasn't tested any other charge. The valence-band top is the perfect cell's highest level, moved by r²SCAN's step from its k-point to the true top, and the gap of 2.5 eV is HSE06's by our DFT code.", "As the Fermi level rises through the gap, the defect's charge goes from +1 to 0. (+1/0) lies 2.16 eV above the valence-band top and 0.38 eV below the conduction-band bottom. No negative state was found to be stable in the gap.", "Counting from the valence-band top, the study from r²SCAN's energies, in the same gap, has (+1/0) shallow, about 0.062 eV from the conduction-band bottom by a hydrogen-like model.", "At a charge of +1, it has 4 Rh at 2.17 to 2.24 Å and 1 O at 2.63 Å, where O had 4 Rh at 2.03 to 2.09 Å and 1 O at 2.66 Å. At a charge of 0, with one unpaired electron and 54% of the atoms' spin on one Rh, it has 4 Rh at 2.17 to 2.24 Å and 1 O at 2.64 Å, where O had 4 Rh at 2.03 to 2.09 Å and 1 O at 2.66 Å.", "At a charge of 0, HSE06 leaves a force of 1.4 eV/Å, net of any in the perfect cell, on an atom, so that state might gain up to some tenths of an eV by relaxing.", "At a charge of −1 the extra electrons spread widely from each of the search's usual starting structures that settled in PBEsol, whose conduction band lies too low. So four distorted starting structures were relaxed again at a k-point where that band lies 0.16 eV higher. None gave a settled structure with those electrons localised in the gap. A DX centre isn't ruled out.", "The remaining notes are on the crystal's structure and ground state.", "In our tests on compounds of Rh, Ir, Pd, Pt or Au with oxygen or a halogen, so narrow a gap in r²SCAN was typically 45 to 65% narrower than HSE06's, which may itself be too wide."], "on_the_method": {"known_error": "Twenty donors' levels were 0.13 eV from measured ones on average, but the eight deeper than 0.1 eV were 0.3 off and the worst 1.2."}}, "run_times": {"this_property": ["Our DFT code, r²SCAN single point (20 atoms, 54 k-points): 7 s on 4 vCPUs (AMD EPYC).", "Our DFT code, HSE06 single point with band energies (20 atoms, 90 k-points, bands at 4 k-points): 3.0 min on 16 vCPUs (AMD EPYC).", "Our DFT code, r²SCAN single point with band energies (20 atoms, 96 k-points, bands at 4 k-points): 13 s on 4 vCPUs (AMD EPYC).", "Our DFT code, r²SCAN DFPT Γ-point phonons, permittivity and Born charges with their ground state (20 atoms, 120 k-points, further k-points of its own for the field's response): 73 s on 16 vCPUs (AMD EPYC).", "pydefect, finite-size charge corrections, 11 runs: 2 to 4 s each on 4 vCPUs (AMD EPYC), summing to 24 s.", "Its runs, timed or not, include those on the perfect crystal, and the semilocal search for the defect's structures."]}}